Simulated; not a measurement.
{"series": "Loss of X from SiIX3 as a radical, in the gas", "what_changes": "the ligand X", "about": "These values are gathered from the members' own records, and the series may have further members that aren't given here. A pair of members is compared in the methods that have both. The methods disagree on it if two put it in opposite orders, each by more than any stated margin, and it's otherwise too close to tell if one is within that margin. Signs are counted likewise. A percentage is null where the mean size is within the margin. Agreement between methods doesn't show that they're right.", "quantities": [{"quantity": "the reaction's enthalpy at 298 K, in kJ/mol", "methods_and_checks": ["Single points, in Gaussian bases, on PBE0-D3(BJ) structures, with shared vibrational and spin–orbit terms. CCSD(T) is in a triple-zeta basis, with MP2's correction to quadruple zeta. A member may never have been made. The check that follows covers only the members that are marked as within it. On 36 measured main-group bond enthalpies (nearly all to H, halogens or alkyls, and none of them to Ga or In), ωB97M-V is off by a mean of 10 kJ/mol (3.1%), and passes the marks that were set beforehand."], "members": [{"member": "SiH3I (X = H)", "note": "It's within the check.", "ωB97M-V": 377.5, "PBE0-D3(BJ)": 355.2, "r²SCAN-D4": 355.5, "ωB97M(2)": 377.7, "CCSD(T)": 375.5}, {"member": "SiMe3I (X = Me)", "note": "It's within the check.", "ωB97M-V": 389.0, "PBE0-D3(BJ)": 366.6, "r²SCAN-D4": 349.3, "ωB97M(2)": 387.8, "CCSD(T)": 378.8}, {"member": "SiF3I (X = F)", "note": "It's within the check.", "ωB97M-V": 653.3, "PBE0-D3(BJ)": 626.1, "r²SCAN-D4": 636.2, "ωB97M(2)": 651.5, "CCSD(T)": 658.8}, {"member": "SiCl3I (X = Cl)", "note": "It's within the check.", "ωB97M-V": 448.1, "PBE0-D3(BJ)": 430.1, "r²SCAN-D4": 427.6, "ωB97M(2)": 445.0, "CCSD(T)": 438.4}, {"member": "SiI(NMe2)3 (X = NMe2, dimethylamido)", "ωB97M-V": 404.7, "PBE0-D3(BJ)": 375.4, "r²SCAN-D4": 358.0, "ωB97M(2)": 405.5, "CCSD(T)": 402.2}, {"member": "SiI(OMe)3 (X = OMe, methoxo)", "ωB97M-V": 496.4, "PBE0-D3(BJ)": 464.5, "r²SCAN-D4": 458.4, "ωB97M(2)": 500.0, "CCSD(T)": 504.7}], "agreement": {"margin": 4.0, "all methods": {"on_each_member's_sign": {"agree": 6, "disagree": 0}, "on_each_pair's_order": {"agree": 13, "disagree": 1, "too_close_to_tell": 1}}, "PBE0-D3(BJ) against ωB97M-V": {"on_each_member's_sign": {"agree": 6, "disagree": 0}, "on_each_pair's_order": {"agree": 15, "disagree": 0}, "mean_difference": -25.2, "mean_absolute_difference_as_percent_of_the_mean_size": 5.5, "mean_absolute_difference_in_changes_between_members_as_percent_of_their_mean_size": 5.5}, "r²SCAN-D4 against ωB97M-V": {"on_each_member's_sign": {"agree": 6, "disagree": 0}, "on_each_pair's_order": {"agree": 13, "disagree": 1, "too_close_to_tell": 1}, "mean_difference": -30.7, "mean_absolute_difference_as_percent_of_the_mean_size": 6.6, "mean_absolute_difference_in_changes_between_members_as_percent_of_their_mean_size": 12.7}, "ωB97M(2) against ωB97M-V": {"on_each_member's_sign": {"agree": 6, "disagree": 0}, "on_each_pair's_order": {"agree": 15, "disagree": 0}, "mean_difference": -0.25, "mean_absolute_difference_as_percent_of_the_mean_size": 0.4, "mean_absolute_difference_in_changes_between_members_as_percent_of_their_mean_size": 2.4}, "CCSD(T) against ωB97M-V": {"on_each_member's_sign": {"agree": 6, "disagree": 0}, "on_each_pair's_order": {"agree": 14, "disagree": 0, "too_close_to_tell": 1}, "mean_difference": -1.77, "mean_absolute_difference_as_percent_of_the_mean_size": 1.4, "mean_absolute_difference_in_changes_between_members_as_percent_of_their_mean_size": 7.9}}}, {"quantity": "the length of the bond that breaks, in Å", "methods_and_checks": ["Relaxed in PBE0-D3(BJ), in the DFT code. On 33 measured gas-phase bond lengths, PBE0-D3(BJ) is off by a mean of 0.009 Å (0.5%), and passes the marks that were set beforehand."], "members": [{"member": "SiH3I (X = H)", "PBE0-D3(BJ)": 1.48}, {"member": "SiMe3I (X = Me)", "PBE0-D3(BJ)": 1.864}, {"member": "SiF3I (X = F)", "PBE0-D3(BJ)": 1.57}, {"member": "SiCl3I (X = Cl)", "PBE0-D3(BJ)": 2.028}, {"member": "SiI(NMe2)3 (X = NMe2, dimethylamido)", "PBE0-D3(BJ)": 1.702}, {"member": "SiI(OMe)3 (X = OMe, methoxo)", "PBE0-D3(BJ)": 1.614}]}]}